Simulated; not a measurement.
{"subject": "A step of wet etching: the Ge–Si bond of GeH(GeH₃)(SiH₃)–SiH₃, attacked in water by HF, with 3 further water molecules", "context": "The cluster is a free molecule that stands for one site of SiGe, with no lattice to hold it. The etchant is met in dilute HF. Clusters and etchants are crossed systematically, so this needn't be a workable etch, and one step's rate isn't a film's etch rate.", "cluster_smiles": "[SiH3][GeH:1]([GeH3])[SiH3:2]", "etchant_smiles": "[FH:3]", "numbered_atoms": "1 is the centre, 2 leaves it, and 3 or an atom like it attacks. Protons on N, O, S and halogens are free to move, so the names are of the starting forms.", "total_charge": 0, "method": {"search": "A learned potential (OrbMol-v2), with a correction for the solvent that we fitted to DFT, searched at random for the complexes, intermediates and saddles, with protons passing directly or by way of the other molecules. It kept only paths on which the named etchant breaks the named bond, though a water may bind the centre too, and which leave the cluster's other bonds whole. So an attack by another of the molecules, on another bond or on a capping group may be faster. Most of that search ran on a quicker network that we taught to copy the potential, which then refined the lowest. All structures are closed shells, so no path by way of radicals, or of the solid's own electrons and holes, was searched.", "structures_and_vibrations": "B3LYP-D4 in PySCF, in a C-PCM continuum of water with SMD's radii (but at least 2 Å for metals), then converged the lowest candidates, followed each saddle downhill to both its ends by relaxations in short steps, and gave the vibrations, by differences of its forces. Its basis is def2-SVP on H to F, and def2-TZVP on heavier atoms without the main groups' f functions, with diffuse functions on N, chalcogens and halogens. Every structure, vibration and energy here is from DFT or beyond. ", "energies": "Final energies are single points by PySCF, in the def2-TZVPD basis with density fitting, in SMD's continuum of water at 25 °C, with SMD18's radii for Br and I and at least 2 Å for each metal. Elements past Kr have def2's scalar-relativistic core potentials, and there is no other relativity, no spin–orbit coupling and no counterpoise correction. The second continuum is C-PCM, with 1.2 times the van der Waals radii (1.32 Å for H, and at least 2.4 Å for metals) and no surface tensions. The values in a vacuum are on the same structures. There most ions with two or more negative charges don't bind their last electrons, which only the basis holds in. CCSD(T) is a composite estimate of its basis limit in a vacuum, with ωB97M-V's solvation energy added: Hartree–Fock in quadruple zeta, MP2's correlation extrapolated from triple and quadruple zeta (both by PySCF), and Psi4's DLPNO-CCSD(T) less its local MP2 in triple zeta, with its normal cut-offs, but for a tight one on pairs and looser ones on triples. The bases are jun-cc-pV(n+d)Z for H, B to F and Al to Cl, cc-pwCVnZ for the d block, and aug-cc-pwCVnZ less its highest diffuse shell for the heavier p block, with core potentials from Cu on. The d block's outer cores and the heavier p block's d shells are correlated, and other cores are frozen. On 14 small reactions of ours, the local approximation was 0.014 eV (0.6% of their mean size) from canonical CCSD(T) on average, and at most 0.04 eV (3%), and bound every complex a little too weakly.", "charges_and_bond_orders": "Charges, Wiberg's bond orders (both in intrinsic atomic orbitals) and frontier levels are ωB97M-V's in SMD. Atoms are numbered by their lines in that point's own structure, and angles are in degrees.", "free_energies": "A free energy adds to each method's energy the zero-point and thermal terms of a rigid rotor and harmonic oscillator, with Grimme's free-rotor entropy for soft modes, at 1 mol/L. Each state is the lowest arrangement that was found for it, with no symmetry number or entropy of conformers, so values are for one bond. Changes of conformer and of hydrogen bonds, the moves of protons away from an intermediate's centre or within the reactants' and products' complexes, and a metal's uptake of water are all taken to be fast.", "barriers_and_rates": "The barrier is the largest rise in free energy along the path, from the separate reactants, their complex, or any intermediate that is reached before that rise's top. B3LYP-D4, with estimated thermal terms, judges which minima off the path are so reached. But where such a minimum seemed deep enough to raise the barrier, and its way in lay within about 30 kJ/mol of that top, ωB97M-V at 25 °C settles it for all methods. Every method's barrier is along the path that is lowest by ωB97M-V, which needn't be its own lowest. Rates are Eyring's, with no tunnelling or recrossing. The continuum is that of pure water at 25 °C at every temperature, which is a rough stand-in for a hot or concentrated bath, and its own entropy is counted in the energy. Bringing molecules together costs a gas's entropy here, so a barrier from the separate reactants probably grows too fast with temperature, by roughly 15 kJ/mol in 100 K, and these rates give no reliable activation energy."}, "known_errors": "These calculations missed their check against measurements, in every method. On 31 measured rates of molecules in water, ωB97M-V's barriers are 13 kJ/mol (17%) off on average, which is over a hundredfold in rate. It orders 49 of 53 clearly different pairs of molecules' rates rightly, but its differences are about as far off as the measured ones are large. Against 19 etch rates of Si, Ge and their compounds, each taken as one site's barrier, it's 27 kJ/mol (30%) off, and orders only 16 of 21 clear pairs rightly, so it doesn't predict selectivities. Its 22 activation energies are 30 kJ/mol (51%) too low on average. No molecule tested an oxidation, fluoride's attack on Si, or any bond of Si or Ge but Si–O, and nothing tested HfO₂, ZrO₂, a low-k film or any III–V compound but AlN. For bonds of Ge, ωB97M-V rightly makes SiGe slower than Si in TMAH, but with a barrier 40 kJ/mol (46%) too high. That of Ge in H₂O₂ is 57 (83%) too high, which wrongly makes it slower than Si there, though it really etches far faster. In our own tests, three new searches in place of the one, with an earlier and less thorough way of following them up, moved 102 barriers by 4 kJ/mol (6%) on average, 13 of them by over 10, and by at most 26. Converging and vibrating the structures again in a triple-zeta basis on every atom moved 21 smaller cases' barriers by 1.2 kJ/mol (1.4%) on average, and by at most 4. The forces leave out the grid's response. Adding it, on a finer grid, moved 34 structures' free energies by 0.3 kJ/mol on average (0.4% of a typical barrier), and by at most 3.", "separate_reactants": {"about": "The zero of every level is the cluster alone at 1 mol/L, and the etchant together with its waters at 1 mol/L, each in the continuum.", "cluster": {"centre": "Ge2", "centre's_charge": -0.08, "centre's_neighbours": [{"atoms": "Ge2–Si3", "group": "SiH₃, which leaves", "length_ang": 2.39, "bond_order": 0.99, "charge": 0.45}, {"atoms": "Ge2–Si1", "group": "SiH₃", "length_ang": 2.39, "bond_order": 0.99, "charge": 0.45, "angle_from_the_leaving_atom": 110}, {"atoms": "Ge2–Ge4", "group": "GeH₃", "length_ang": 2.44, "bond_order": 0.99, "charge": 0.29, "angle_from_the_leaving_atom": 110}, {"atoms": "Ge2–H8", "group": "H", "length_ang": 1.547, "bond_order": 0.96, "charge": -0.06, "angle_from_the_leaving_atom": 109}], "highest_filled_eV": -9.432, "lowest_empty_eV": 1.057}, "etchant_with_its_waters": {"molecules": "HF + 3 H₂O", "highest_filled_eV": -11.694}}, "mechanism": "direct: no adduct of the new group was found to lie on the path", "lowest_path_found": [{"point": "the reactants' complex", "molecules": "Ge₂Si₂H₁₀ + HF + 3 H₂O", "free_energy_at_25_C_kJ_per_mol": {"ωB97M-V": 29.7, "PBE0-D3(BJ)": 28.2, "r²SCAN-D4": 29.6, "LC-ωPBE-D3(BJ)": 27.6, "ωB97M-V in C-PCM": 43.8}, "energy_without_thermal_terms_by_ωB97M-V_kJ_per_mol": -22.9, "centre": "Ge2", "centre's_charge": -0.08, "centre's_neighbours": [{"atoms": "Ge2–Si4", "group": "SiH₃, which leaves", "length_ang": 2.39, "bond_order": 1.0, "charge": 0.44}, {"atoms": "Ge2–Si1", "group": "SiH₃", "length_ang": 2.39, "bond_order": 0.99, "charge": 0.45, "angle_from_the_leaving_atom": 110}, {"atoms": "Ge2–Ge3", "group": "GeH₃", "length_ang": 2.442, "bond_order": 0.99, "charge": 0.28, "angle_from_the_leaving_atom": 110}, {"atoms": "Ge2–H12", "group": "H", "length_ang": 1.543, "bond_order": 0.96, "charge": -0.06, "angle_from_the_leaving_atom": 109}]}, {"point": "saddle 1", "what": "Between the two ends of its descents, Ge2–F5 forms, Ge2–Si4 breaks, H20 moves from F5 to O6, H24 moves from O6 to O8 and H25 moves from O8 to Si4.", "unstable_mode_per_cm": "727i", "that_mode_mostly_changes": ["Si4–H25", "O8–H25"], "free_energy_at_25_C_kJ_per_mol": {"ωB97M-V": 178.9, "PBE0-D3(BJ)": 179.6, "r²SCAN-D4": 175.3, "LC-ωPBE-D3(BJ)": 185.9, "ωB97M-V in C-PCM": 191.8}, "energy_without_thermal_terms_by_ωB97M-V_kJ_per_mol": 145.7, "centre": "Ge2", "centre's_charge": 0.52, "centre's_neighbours": [{"atoms": "Ge2–Si4", "group": "SiH₃, which leaves", "length_ang": 3.411, "bond_order": 0.12, "charge": -0.09}, {"atoms": "Ge2–Si1", "group": "SiH₃", "length_ang": 2.398, "bond_order": 0.97, "charge": 0.42, "angle_from_the_leaving_atom": 77}, {"atoms": "Ge2–Ge3", "group": "GeH₃", "length_ang": 2.446, "bond_order": 0.96, "charge": 0.28, "angle_from_the_leaving_atom": 79}, {"atoms": "Ge2–F5", "group": "F", "length_ang": 1.861, "bond_order": 0.52, "charge": -0.64, "hydrogen_bonds_accepted": 0, "angle_from_the_leaving_atom": 177}, {"atoms": "Ge2–H12", "group": "H", "length_ang": 1.539, "bond_order": 0.94, "charge": -0.08, "angle_from_the_leaving_atom": 84}], "other_changing_bonds": [{"atoms": "Si4–H25", "length_ang": 1.969, "bond_order": 0.4}, {"atoms": "O8–H25", "length_ang": 1.146, "bond_order": 0.49}], "other_imaginary_modes_counted_as_real_per_cm": ["12i"]}, {"point": "the products' complex", "molecules": "Ge₂SiH₇F + SiH₄ + 3 H₂O", "free_energy_at_25_C_kJ_per_mol": {"ωB97M-V": 28.0, "PBE0-D3(BJ)": 50.5, "r²SCAN-D4": 43.6, "LC-ωPBE-D3(BJ)": 38.4, "ωB97M-V in C-PCM": 45.9}, "energy_without_thermal_terms_by_ωB97M-V_kJ_per_mol": -13.7, "centre": "Ge2", "centre's_charge": 0.56, "centre's_neighbours": [{"atoms": "Ge2–Si4", "group": "SiH₄, which leaves", "length_ang": 4.226, "bond_order": 0, "charge": 0.58}, {"atoms": "Ge2–Si1", "group": "SiH₃", "length_ang": 2.404, "bond_order": 0.97, "charge": 0.44}, {"atoms": "Ge2–Ge3", "group": "GeH₃", "length_ang": 2.448, "bond_order": 0.96, "charge": 0.28}, {"atoms": "Ge2–F5", "group": "F", "length_ang": 1.848, "bond_order": 0.55, "charge": -0.58, "hydrogen_bonds_accepted": 1}, {"atoms": "Ge2–H12", "group": "H", "length_ang": 1.544, "bond_order": 0.95, "charge": -0.07}]}], "barrier": {"at_25_C_kJ_per_mol": {"ωB97M-V": 178.9, "PBE0-D3(BJ)": 179.6, "r²SCAN-D4": 175.3, "LC-ωPBE-D3(BJ)": 185.9, "ωB97M-V in C-PCM": 191.8}, "range_over_the_methods_kJ_per_mol": 16.5, "that_range_as_percent_of_ωB97M-V's_barrier": 9, "by_ωB97M-V_it_runs": "from the separate reactants to saddle 1", "its_parts_by_ωB97M-V_kJ_per_mol": {"energy_in_a_vacuum": 194.7, "the_continuum": -49.1, "zero_point_energy": -10.6, "thermal_enthalpy": 5.3, "minus_T_times_entropy": 38.5}, "the_same_rise_by_the_structures'_B3LYP-D4_kJ_per_mol": 186.8}, "rates": [{"celsius": 25, "barrier_by_ωB97M-V_kJ_per_mol": 178.9, "log10_of_the_rate_per_second_with_1_mol_per_L_of_etchant": {"ωB97M-V": -18.6, "PBE0-D3(BJ)": -18.7, "r²SCAN-D4": -17.9, "LC-ωPBE-D3(BJ)": -19.8, "ωB97M-V in C-PCM": -20.8}, "log10_of_the_dilute_rate_constant_from_the_separate_reactants_by_ωB97M-V_L_per_mol_s": -18.6}, {"celsius": 80, "barrier_by_ωB97M-V_kJ_per_mol": 186.8, "log10_of_the_rate_per_second_with_1_mol_per_L_of_etchant": {"ωB97M-V": -14.8, "PBE0-D3(BJ)": -14.9, "r²SCAN-D4": -14.2, "LC-ωPBE-D3(BJ)": -15.8, "ωB97M-V in C-PCM": -16.7}}], "net_reaction": {"about": "That bond's reaction with the neutral reagent, between separate molecules in the continuum with no explicit water, each at 1 mol/L but for water, which is pure. Against eight measured equilibria, ωB97M-V's net reactions are 28 kJ/mol (109%) too favourable for the four in which HF replaces a borate's OH, and 6 (47%) off on average for the rest. Against the NBS tables (Wagman et al., J. Phys. Chem. Ref. Data 11, Suppl. 2, 1982), ωB97M-V in SMD hydrates a lone HF 14 kJ/mol (43%) too weakly, and a water 4 kJ/mol (16%) too strongly, which by itself makes the side with HF too high.", "smiles": "F + [SiH3][GeH]([SiH3])[GeH3] >> [F][GeH]([SiH3])[GeH3] + [SiH4]", "free_energy_at_25_C_kJ_per_mol": {"ωB97M-V": -29.2, "PBE0-D3(BJ)": -10.4, "r²SCAN-D4": -24.6, "LC-ωPBE-D3(BJ)": -17.7, "CCSD(T)": -16.2, "ωB97M-V in C-PCM": -25.3}, "energy_without_thermal_terms_by_ωB97M-V_kJ_per_mol": -18.7}, "other_saddles_or_held_points": {"about": "These are the structures' own B3LYP-D4 energies, with no thermal terms, above the reactants' complex. None is on the paths above.", "list": [{"between": ["the products' complex", "an intermediate with the bond broken and nothing in its place"], "is_a_saddle": false, "energy_kJ_per_mol": 151.8, "changing_bonds_ang": ["Ge–F 3.37"]}, {"between": ["the products' complex", "an intermediate with the bond broken and a new group on the centre"], "is_a_saddle": true, "energy_kJ_per_mol": 170.5, "changing_bonds_ang": ["Si–H 2.19", "O–H 1.17", "O–H 1.25", "O–H 1.04"]}, {"between": ["the reactants' complex", "an intermediate with the bond broken and nothing in its place"], "is_a_saddle": true, "energy_kJ_per_mol": 195.6, "changing_bonds_ang": ["Ge–Si 2.65", "Si–H 1.80", "F–H 1.43", "O–H 1.03", "O–H 1.47"]}]}, "starts_in_the_search": 8999, "series": ["GeH–SiH₃, with SiH₃ or GeH₃ on the centre, in which what changes is the number of GeH₃ groups on the centre", "GeH(GeH₃)(SiH₃)–SiH₃ with each etchant"], "structures_ang": {"the separate cluster": ["Si 0.939 -1.906 0.818", "Ge -0.486 -0.023 0.448", "Si 0.721 2.012 0.784", "Ge -1.411 -0.095 -1.809", "H 0.193 -3.178 0.631", "H 1.500 -1.887 2.195", "H 2.068 -1.877 -0.148", "H -1.654 -0.079 1.461", "H 1.845 2.096 -0.185", "H -0.163 3.190 0.580", "H 1.283 2.078 2.159", "H -2.207 -1.397 -2.033", "H -0.274 -0.036 -2.849", "H -2.354 1.102 -2.052"], "the reactants' complex": ["Si -2.629 -0.046 -2.410", "Ge -0.844 0.345 -0.868", "Ge 1.280 0.419 -2.072", "Si -1.198 2.390 0.315", "F 0.236 -2.972 1.995", "O 2.087 -2.203 0.646", "O 2.165 0.264 1.676", "O -0.045 -0.446 3.166", "H -3.937 -0.129 -1.707", "H -2.696 1.067 -3.393", "H -2.417 -1.315 -3.155", "H -0.803 -0.818 0.146", "H 1.096 1.109 -3.440", "H 2.341 1.205 -1.275", "H 1.815 -1.008 -2.315", "H -1.329 3.515 -0.649", "H -0.053 2.678 1.218", "H -2.439 2.327 1.133", "H 1.009 -2.676 1.393", "H 2.184 -1.249 0.932", "H 1.862 -2.173 -0.298", "H 1.966 0.951 1.021", "H 1.338 0.156 2.206", "H -0.889 -0.034 2.928", "H -0.100 -1.356 2.808"], "saddle 1": ["Si -0.858 1.764 0.700", "Ge -1.377 0.420 -1.216", "Ge -0.611 1.119 -3.432", "Si 1.999 0.048 -0.894", "F -3.204 0.727 -1.389", "O -2.027 -1.793 1.743", "O 1.828 -1.286 3.206", "O 0.509 -1.856 1.004", "H 0.215 2.731 0.363", "H -0.437 0.941 1.858", "H -2.079 2.529 1.079", "H -1.410 -1.105 -1.015", "H 0.519 0.211 -3.949", "H -0.116 2.576 -3.393", "H -1.814 1.022 -4.394", "H 3.174 0.320 0.018", "H 2.652 -0.762 -1.988", "H 1.860 1.388 -1.568", "H -2.169 -1.129 2.437", "H -2.627 -1.530 1.026", "H 2.768 -1.521 3.136", "H 1.824 -0.326 3.350", "H 1.018 -1.648 1.852", "H -0.472 -1.772 1.226", "H 0.837 -1.067 0.240"], "the products' complex": ["Si -2.163 -0.375 -0.271", "Ge -0.762 1.500 0.278", "Ge 1.681 1.347 0.259", "Si 0.177 0.535 -3.727", "F -1.158 1.755 2.066", "O 0.823 -2.502 -0.510", "O 1.136 -1.833 2.159", "O -0.899 -0.565 3.518", "H -1.932 -1.470 0.699", "H -1.864 -0.836 -1.647", "H -3.580 0.065 -0.196", "H -1.286 2.825 -0.317", "H 2.262 2.699 -0.193", "H 2.160 1.029 1.686", "H 2.140 0.244 -0.708", "H -1.077 0.234 -4.459", "H -0.114 1.490 -2.627", "H 1.164 1.147 -4.651", "H -1.014 0.313 3.098", "H 0.735 -0.713 -3.153", "H 1.022 -1.703 -1.020", "H 0.406 -1.371 2.641", "H 0.904 -2.222 0.432", "H 1.885 -1.219 2.209", "H -0.644 -0.375 4.434"]}, "run_times": ["search by a learned potential (OrbMol-v2) plus a model of solvation (25 atoms): 815 s on 32 vCPUs (AMD EPYC).", "convergence of saddles, with the descents to their ends, by B3LYP-D4 in C-PCM water, in PySCF, 5 runs (25 atoms): 709 to 1,170 s each on 8 vCPUs (AMD EPYC, Intel Xeon).", "relaxation of the lowest candidates by B3LYP-D4 in C-PCM water, in PySCF, 2 runs (25 atoms): 405 to 420 s each on 8 vCPUs (AMD EPYC).", "vibrations by B3LYP-D4 in C-PCM water, in PySCF, 4 runs (14 to 25 atoms): 140 to 1,018 s each on 16 vCPUs (AMD EPYC, Intel Xeon).", "def2-TZVPD single points in PySCF, in four functionals in SMD water, and in ωB97M-V also in C-PCM and a vacuum, 10 runs (2 to 25 atoms): 11 to 834 s each on 4 vCPUs (AMD EPYC, Intel Xeon).", "search by a learned potential (OrbMol-v2) plus a model of solvation, 3 runs (11 to 14 atoms): 22 to 238 s each on 16 vCPUs (AMD EPYC).", "relaxation of the lowest candidates by B3LYP-D4 in C-PCM water, in PySCF, 5 runs (2 to 14 atoms): 12 to 117 s each on 4 vCPUs (AMD EPYC).", "vibrations by B3LYP-D4 in C-PCM water, in PySCF, 4 runs (2 to 11 atoms): 7 to 341 s each on 4 vCPUs (AMD EPYC).", "search by a learned potential (OrbMol-v2) plus a model of solvation, 2 runs (2 to 5 atoms): 11 to 16 s each on 4 vCPUs (AMD EPYC)."]}